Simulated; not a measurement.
{"formula": "CaCoP4O12", "space_group": "C2/c", "property": "orbital make-up of the electronic states", "method": {"name": "r²SCAN+U (U = 2.3 eV on Co), with Löwdin's projections of the states", "program": "our DFT code", "known_error": "In our tests on eleven compounds of Cr to Ni, VASP's U, which acts on other orbitals than our DFT code's, gave the d states 1 to 9 points more of the valence edge, in one made the lowest empty state another band's, and moved the d states' centre up by up to 0.4 eV and the anion's p down by up to 0.6 in the five where those were compared, while another choice of orbitals often changes a share by 10 to 60% of itself."}, "notes": ["Our DFT code projects the states on free atoms' orbitals, made orthogonal by Löwdin's method, and our own script averages over energy, so counts and shares are approximate.", "A shell's centre is the mean energy of the middle 80% of its filled states, over all its element's atoms, and its marks are the means around their 10% and 90% points. Its count includes its share of the bonds, so a formally empty shell has one too.", "Energies are from the valence-band top, and states are counted down to −12 eV. A shell may have gaps between its marks, so its centre is a mean and needn't be a level. Weight in a distant band can pull a mark far out, and the centre too.", "The U lowers the filled states of the shell that it acts on and raises the empty ones, so these figures depend on its size.", "The shares of the highest filled and the lowest empty state are means over any states that are degenerate with them. Those within 0.3 eV can differ, since a flatter band nearby can outweigh that state.", "The rest of the states lies in shells that aren't named, such as most elements' outer s, or in no orbital, as between the atoms. Most metals' empty p shells aren't projected on, so their neighbours' counts and shares take in part of that weight.", "The empty d shell of Ca is projected on for the shares, and not for the counts.", "The d shell of Ca is wide enough to take in part of the neighbours' states, so its weight in the filled states can be too high.", "The remaining notes are on the crystal's structure and ground state.", "In our tests on oxides, the gap in r²SCAN with a U missed measured ones by 0.5 eV on average, and was about as often too wide as too narrow.", "r²SCAN+U can choose the wrong magnetic order, or give one to a crystal that really has none."], "caution": "Some of these results are doubtful; see the notes after them.", "values": {"filled_shells": {"Co 3d": {"electrons_per_atom": 7.2, "centre_eV": -2.16, "lower_mark_eV": -5.1, "upper_mark_eV": -0.1}, "P 3p": {"electrons_per_atom": 1.1, "centre_eV": -6.52, "lower_mark_eV": -10.8, "upper_mark_eV": -2.6}, "O 2p": {"electrons_per_atom": 5.1, "centre_eV": -3.71, "lower_mark_eV": -8.0, "upper_mark_eV": -1.3}}, "shares_within_0.3_eV_of_the_valence_band_top_percent": {"Co 3d": 78, "O 2p": 20, "P 3p": 1, "the rest": 1}, "shares_within_0.3_eV_of_the_conduction_band_bottom_percent": {"Co 3d": 95, "O 2p": 3, "P 3p": 1, "the rest": 1}, "shares_of_the_highest_filled_state_percent": {"Co 3d": 73, "O 2p": 25, "P 3p": 1, "the rest": 1}, "shares_of_the_lowest_empty_state_percent": {"Co 3d": 95, "O 2p": 2, "P 3p": 1, "the rest": 1}}, "structure": {"cell": {"a": 12.231, "b": 8.715, "c": 9.918, "beta": 118.65}, "sites": [["Ca", "4e", 0, 0.5499, 0.25], ["Co", "4c", 0.25, 0.25, 0], ["P", "8f", 0.0029, 0.2206, 0.471], ["P", "8f", 0.1916, 0.0025, 0.6965], ["O", "8f", 0.0392, 0.3607, 0.4199], ["O", "8f", 0.0558, 0.2376, 0.9264], ["O", "8f", 0.0868, 0.1191, 0.1761], ["O", "8f", 0.1228, 0.1128, 0.5512], ["O", "8f", 0.2111, 0.4193, 0.8274], ["O", "8f", 0.233, 0.0855, 0.8424]], "relaxed_in": "r²SCAN+U (U = 2.3 eV on Co)", "starting_structure": "a calculated one from the Materials Project"}, "ground_state": {"method": "r²SCAN+U", "program": "our DFT code", "energy_above_hull_meV_per_atom": 0, "magnetic_order": "antiferromagnetic"}, "notes_on_the_results": {"notes": ["What a shell has below the lowest energy that is counted, as in the 2s bands of N, O and F, is left out, so its count can be short. That limit may run through a band here, so the marks and centres of P 3p may depend on it.", "The remaining notes are on the crystal's structure and ground state.", "The electrons with a U may settle in several states, and this is the lowest that a search found in this cell."]}, "run_times": {"this_property": ["Our DFT code, r²SCAN+U single point with density of states, 2 runs (36 atoms, 4×4×4 k-mesh, 9×9×9 k-mesh for the density of states, spin-polarised): 6.8 to 7.2 min each on 16 vCPUs (AMD EPYC).", "Of these, the runs added for the analysis of the shells (methods run: r²SCAN+U) used 1.9 vCPU-hours.", "Of these, the runs added for the analysis of the band edges (methods run: r²SCAN+U) used 1.8 vCPU-hours.", "A calculation may also rest on runs that weren't added for it."]}}